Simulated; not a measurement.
{"film": "amorphous In–Ga oxide (In:Ga = 2:1)", "defect": "an oxygen vacancy", "method": "Plane-wave PAW DFT in VASP 6.6.1, with the potentials In_d, Ga_d_GW, Zn, O and H, at 450 eV, in a periodic amorphous cell of about 72 metal atoms, made self-consistent at the one k-point (¼, ¼, ¼). Each run begins with a rough one in PBEsol, which in a charged cell gives a BRMIX warning, as it starts from neutral atoms. Every run is a single point at a structure that r²SCAN relaxed in our DFT code, in a cell that a learned potential had quenched. A defect's structure is a minimum from a search about one site. It needn't be the lowest there, nor its charge the stable one. The cell has one defect for about 100 O, and a uniform background cancels any charge. Its O are matched to the perfect film's by the least movement, which also names any vacant site, and a distance from the defect is from the nearest of that site and its H. r²SCAN and LAK are meta-GGAs, and HSE06 is a screened hybrid. A shift is a core electron's binding energy, as XPS sees it, less its element's mean in the perfect cell. An initial-state shift has no hole, and is that of the depth of r²SCAN's 1s level, for the metals too. A shift with the hole comes from the cost in total energy of taking an electron from one atom's O 1s, In 3d, Ga 2p or Zn 2p shell and out of the cell, while the valence electrons relax, without spin, and the atoms and the other core electrons are held. That cost less the 1s level's depth is set against its mean over eight O, or two atoms of that metal, drawn at random from the perfect cell, and the difference is added to the initial-state shift. A defect's cell is aligned with the perfect one on the levels of the half of the atoms that lie furthest from the defect. The atoms described are any hydroxyl's O, the nearest metal to any H on metal and, where electrons are trapped, the nearby metal or pair of metals whose spheres gain most s electrons in r²SCAN. Beside an H, those must also match the metals that hold the electrons in our DFT code. If that leaves no O or no metal, the most changed one is added, which is that within 4 Å whose 1s level the defect moves most, up or down. In, Ga and Zn count as bonded to O within 2.65, 2.35 and 2.5 Å, and to H within 2.45, 2.2 and 2.25, and H to O within 1.3.", "film's_making": "The film is modelled by 8 cubic, periodic and stoichiometric cells of 180 atoms, with no surface and no hydrogen of their own. A learned potential cooled each from a melt, at 10 K/ps from 1,900 to 700 K, at no pressure. r²SCAN relaxed the cells to zero pressure, though a cube keeps a shear stress of about 1 GPa, and aged them: it put a vacancy (neutral, and +2) or a proton at each O, or a hydride beside each metal atom, relaxed, undid that and relaxed again, and kept any form that was over 0.04 eV lower with no O–O or metal–metal bond. A wider search can still find lower ones. A sputtered or ALD film isn't made so, and its structure may differ.", "known_errors": "An initial-state shift can have the wrong sign beside a defect: in our first 450 or so defects, r²SCAN's hole added 0.4 to 1.0 eV at a hydroxyl, and took 0.3 to 1.0 eV from a metal with trapped electrons, 0.2 ± 0.1 from a hydride's metal and 0.1 ± 0.2 from an O beside a vacancy. Beside a charged defect that was alone, with no free carriers, the shifts would be roughly 0.2 eV higher for each positive charge and lower for each negative one, which can be 100% of them, and that isn't added. The few drawn atoms leave the zero of the shifts with a hole unsure by about 0.04 eV, or 8% of a shift of 0.5 eV. In five defects' cells, a cutoff of 600 eV or four k-points moved r²SCAN's shifts by at most 0.01 eV, or 2% of their mean size. Between gases, such shifts were within about 5% of those of PySCF with all electrons, though each metal had only two or three gases. No larger cell was tried, and no second code has repeated a film.", "lab_check": "Against hydroxyls' measured O 1s shifts in eight crystalline hydroxides and oxyhydroxides, r²SCAN's were 14% (0.16 eV) off on average, mostly too small, which passes our bar of 25%. LAK's and HSE06's were 12% off. In amorphous InGaZnO₄, ZnGa₂O₄ and ZnAl₂O₄, seven separations of O 1s from a metal's line, less the same in that metal's own oxide, were 92% (0.23 eV) off in r²SCAN, which misses that bar, though the sources themselves scatter by 0.1 to 0.3 eV. The shifts of metal–metal bonds in GaSe and InSe had the right sign and were 33% too small, but are too few for a test. No shift at a vacancy or a hydride was checked.", "series": "XPS shifts: oxygen vacancies in amorphous In–Ga oxide (In:Ga = 2:1)", "cell": {"name": "cell 3, site 146", "atoms_with_no_defect": "In48 Ga24 O108", "side_Å": 13.19, "film's_density_g/cm³": 6.44}, "charge": "0", "metals_about_the_vacant_site_in_the_perfect_film": "In4", "atoms_within_4_Å_of_the_defect_or_described_below,_by_their_numbers_in_this_cell,_xyz_in_Å": "the vacant site: 0.00 0.00 0.00; In 0: 0.17 -0.50 1.55; In 22: -1.45 1.58 0.18; In 42: -1.18 -1.52 -1.14; O 131: 2.47 -0.66 0.43; In 21: 2.01 -0.27 -1.62; O 84: -1.83 0.43 -1.84; O 175: -1.85 -1.82 0.90; O 169: 0.32 -1.06 -2.65; O 153: 1.33 2.31 1.43; O 76: 2.31 1.73 -1.11; O 93: -2.52 0.57 2.00; O 90: -0.07 -3.21 -0.65; O 89: 0.41 -2.50 2.10; O 134: 0.01 0.58 3.35; O 107: -0.51 3.22 -1.09; In 37: 3.14 1.40 0.95; O 117: -1.04 3.21 1.66; Ga 64: -0.86 -3.50 1.19; Ga 59: 0.26 2.40 3.02; In 44: -0.78 0.57 -3.77; O 136: -3.67 1.56 -0.14; Ga 60: 1.38 3.10 -2.10", "about_this_form": ["In r²SCAN this form's highest filled level lies 0.3 to 0.7 eV under the conduction edge. "], "atoms": [{"line": "O 1s of atom 175", "is": "the most changed O within 4 Å", "neighbours_(and_how_many_O_each_metal_has)": "Ga at 1.88 Å (5 O), Ga at 1.98 Å (6 O), In at 2.18 Å (5 O), In at 2.50 Å (4 O)", "from_the_defect_Å": 2.75, "in_the_perfect_film": "Ga at 1.82 Å (5 O), Ga at 1.91 Å (6 O), In at 2.15 Å (6 O)", "moved_from_there_Å": 0.22, "initial-state_shift_in_r²SCAN_eV": -0.03, "of_which_the_change_from_the_perfect_film_eV": 0.55, "shift_with_the_hole_eV": {"r²SCAN": -0.05, "LAK": -0.08, "HSE06": -0.09}}, {"line": "In 3d of atom 0", "is": "a metal with a share of the trapped electrons", "neighbours": "O at 2.08, 2.11, 2.50 and 2.56 Å; nearest metal In at 2.97 Å", "from_the_defect_Å": 1.64, "in_the_perfect_film": "O at 2.08, 2.13, 2.19, 2.20, 2.36 and 2.41 Å; nearest metal Ga at 3.10 Å", "moved_from_there_Å": 0.73, "s_electrons_gained_in_r²SCAN": 0.16, "initial-state_shift_in_r²SCAN_eV": 0.5, "of_which_the_change_from_the_perfect_film_eV": 0.46, "shift_with_the_hole_eV": {"r²SCAN": -0.26, "LAK": -0.25, "HSE06": -0.29}}, {"line": "In 3d of atom 22", "is": "a metal with a share of the trapped electrons", "neighbours": "O at 2.24, 2.24, 2.27, 2.35 and 2.36 Å; nearest metal In at 2.97 Å", "from_the_defect_Å": 2.15, "in_the_perfect_film": "O at 2.13, 2.22, 2.25, 2.26, 2.34 and 2.38 Å; nearest metal In at 3.28 Å", "moved_from_there_Å": 0.06, "s_electrons_gained_in_r²SCAN": 0.09, "initial-state_shift_in_r²SCAN_eV": 0.73, "of_which_the_change_from_the_perfect_film_eV": 0.1, "shift_with_the_hole_eV": {"r²SCAN": 0.01, "LAK": 0.04, "HSE06": -0.01}}], "other_atoms_within_4_Å": {"columns": "the atom (and its neighbours), its distance from the defect in Å, its initial-state shift in r²SCAN, and the change in that from the perfect film, in eV", "rows": ["In 42 (5 O, was 6 O) 2.23 0.20 0.63", "O 131 (In3Ga) 2.59 0.48 0.33", "In 21 (5 O, was 6 O) 2.60 0.54 0.21", "O 84 (In4) 2.63 0.17 0.40", "O 169 (In4) 2.87 0.62 0.30", "O 153 (In2Ga) 3.02 -0.69 0.09", "O 76 (In3Ga) 3.09 0.02 0.05", "O 93 (In3Ga) 3.27 -0.33 -0.04", "O 90 (In2Ga) 3.28 -0.43 0.12", "O 89 (In2Ga) 3.29 -0.38 -0.12", "O 134 (In2Ga, was In3Ga) 3.40 -0.35 -0.06", "O 107 (In2Ga2) 3.44 0.26 -0.12", "In 37 (6 O) 3.57 -0.31 0.21", "O 117 (In3Ga) 3.76 -0.06 -0.42", "Ga 64 (6 O) 3.80 -0.21 0.09", "Ga 59 (5 O) 3.87 -0.56 0.00", "In 44 (6 O) 3.89 0.00 0.20", "O 136 (In3Ga) 3.99 0.37 -0.02", "Ga 60 (5 O) 3.99 -0.29 -0.02"]}, "initial-state_shifts_in_r²SCAN_of_the_cell's_107_O": {"mean_change_from_the_perfect_film_of_the_13_within_4_Å_eV": 0.08, "greatest_eV": {"here": 1.16, "at_the_same_sites_in_the_perfect_film": 1.18}, "number_over_+0.8_eV": {"here": 2, "at_the_same_sites_in_the_perfect_film": 4}}, "mean_seconds_for_one_hole_on_16_vCPUs,_with_the_last_two_starting_from_r²SCAN's_orbitals": {"the start in PBEsol": 256, "r²SCAN": 407, "LAK": 556, "HSE06": 2523}, "run_times": ["r²SCAN ground state, with core levels and field gradients, in VASP, 2 runs (179 to 180 atoms): 734 to 1,109 s each on 16 vCPUs (AMD EPYC).", "single points with a core hole in r²SCAN, then LAK, then HSE06, in VASP, 3 runs (179 atoms): 3,243 to 4,487 s each on 16 vCPUs (AMD EPYC).", "LAK ground state, with core levels and field gradients, in VASP (179 atoms): 531 s on 16 vCPUs (AMD EPYC).", "HSE06 ground state, with core levels and field gradients, in VASP (179 atoms): 3,200 s on 16 vCPUs (AMD EPYC)."]}